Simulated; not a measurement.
{"formula": "NiWO4", "space_group": "P2/c", "property": "the electronic and static permittivities, Born charges and optical vibrations at Γ", "method": {"name": "the dielectric response, starting from the crystal as relaxed in PBEsol", "program": "our DFT code", "run_in": "PBEsol", "as_run": ["Our DFT code calculated the response to a field and the vibrations at Γ by perturbation theory in PBEsol, for the relaxed crystal, in its magnetic order."], "by_quantity": ["birefringence: PBEsol, of the electrons alone, at long wavelengths; in size", "refractive index: PBEsol, of the electrons alone, at long wavelengths"], "in_general": "Perturbation theory gives the electronic permittivity and, except in most magnets, the Born charges. Where it can't take the ground state's functional, another stands in. Harmonic vibrations give the ions' part. Against measurements, r²SCAN's electronic permittivity was typically 5% off (HSE06's 2%), at worst 31% high or 66% low, and the top frequency 3%. Across 120 crystals, r²SCAN's static permittivity was typically 4% off below 20, and 21% above. Our DFT code gives the electrons' response and force constants. A repeat uses VASP. Our own scripts take slopes where runs give only forces or Berry phases, impose symmetry and sum rules, find the modes, and apply Gonze and Lee's formulas.", "caveats": ["In our tests r²SCAN's ε∞ was 7% above measurement in GaAs, but 29% in Cu₂O, whose band edge has d states."]}, "notes": ["Our DFT code calculated the response to a field and the vibrations at Γ by perturbation theory in PBEsol, for the relaxed crystal, in its magnetic order."], "caution": "Some of these results are doubtful; see the notes after them.", "structure": {"cell": {"a": 4.524, "b": 5.616, "c": 4.888, "beta": 89.87}, "sites": [["Ni", "2e", 0, 0.1532, 0.25], ["W", "2f", 0.5, 0.678, 0.25], ["O", "4g", 0.2375, 0.12, 0.5925], ["O", "4g", 0.2755, 0.3903, 0.0725]], "relaxed_in": "PBEsol", "starting_structure": "a measured one from the Crystallography Open Database"}, "values": {"electronic_permittivity": 10.15, "static_permittivity": 20.7, "refractive_index": 3.186, "birefringence": 0.307, "lowest_optical_vibration_at_Γ_in_cm⁻¹": 101, "highest_vibration_at_Γ_without_the_longitudinal_shift_in_cm⁻¹": 823, "highest_vibration_at_Γ_with_the_longitudinal_shift_in_cm⁻¹": 823}, "notes_on_the_results": {"notes": ["Electronic permittivity ε∞, with the ions held: 9.70 along b, and from 9.39 to 11.36 in the plane of a and c, with a mean of 10.15. Well below the gap and above the vibrations, the mean gives a refractive index of 3.186, and the birefringence is 0.307. In PBEsol, whose gaps are usually too narrow, the least direct gap is only 1.04 eV, so the index and the figures that follow from it may be too large. In our tests r²SCAN's ε∞ was 7% above measurement in GaAs, but 29% in Cu₂O, whose band edge has d states.", "Born charges in e, as means over directions: Ni +2.24 (principal values +1.93, +2.16 and +2.62), W +7.10 (principal values +6.12, +6.88 and +8.30), O1 −2.16 (principal values −4.27, −1.42 and −0.79), O2 −2.51 (principal values −4.02, −2.53 and −0.97).", "Static permittivity, with the ions free and the cell held: 18.0 along b, and from 18.3 to 25.9 in the plane of a and c, with a mean of 20.7. Of the 10.6 that the ions add to the mean, 1.89 comes from the vibration at 259 cm⁻¹ (kinetic energy 65% O, 19% W and 17% Ni), 1.46 from that at 325 cm⁻¹ (85% O) and 1.46 from that at 324 cm⁻¹ (68% O and 31% Ni). The lowest vibration that adds 0.1 or more is at 182 cm⁻¹ (48% Ni, 27% W and 24% O), and adds 0.86. The polar vibrations' mean frequency, weighted by what each adds and taken over inverse squares, is 303 cm⁻¹.", "Optical vibrations at Γ, without the longitudinal shift, run from 101 to 823 cm⁻¹, and number 33. The lowest one's kinetic energy is 90% W, and the highest one's 97% O. With the field that a long polar wave brings, the polar vibrations reach 820 cm⁻¹ at most, so the highest frequency is still the 823 of one that isn't polar."], "on_the_method": {"caveats": ["In PBEsol, whose gaps are usually too narrow, the least direct gap is only 1.04 eV, so the index and the figures that follow from it may be too large."]}}, "run_times": {"this_calculation": ["Our DFT code, PBEsol DFPT Γ-point phonons, permittivity and Born charges with their ground state (24 atoms, 100 k-points, 600-point k-mesh for the field's response in a reduced basis, spin-polarised): 29 min on 16 vCPUs (AMD EPYC)."]}}